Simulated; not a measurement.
{"formula": "DyCuW2O8", "space_group": "P-1", "property": "Bader charges", "method": {"name": "r²SCAN, with Bader's analysis of the density", "program": "our DFT code", "known_error": "In our tests on ten compounds of lanthanides with 4f in the core, our DFT code's charge on the lanthanide was 0.03 to 0.08 e higher than VASP's, and no other element's differed by more."}, "notes": ["Sites are numbered by element in the order of the structure's list, and are given only where an element's atoms differ by 0.05 e or more.", "A Bader charge is not an oxidation state: in a salt it's usually smaller, and in an alloy it also counts how the atoms share the space.", "Our own script averages the atoms' charges, and gives any maximum of the density on a bond between two like atoms of a non-metal or metalloid to those atoms.", "The values leave out spin–orbit coupling.", "The remaining notes are on the crystal's structure and ground state.", "Dy is calculated as trivalent, with its 4f electrons held in the core, so their moment and levels are left out. Its PAW file is pslibrary's, regenerated with an added f projector that was set by agreement with VASP.", "r²SCAN binds monovalent Cu in oxides too weakly against divalent Cu and the metal, by about 0.1 eV for each Cu atom in our test against measurement. So it makes Cu₂O unstable against CuO and Cu, though the real one is stable.", "r²SCAN puts Cu's and Ag's filled d levels too high, so such a compound's gap is typically 0.8 to 1.5 eV too narrow, and can close.", "The ground state's values with spin–orbit coupling are our DFT code's without it, plus the changes that VASP finds in r²SCAN, since our DFT code can't add it with our PAW files that hold 4f electrons in the core."], "values": {"mean_charges_e": {"Dy": 2.32, "Cu": 0.83, "W": 3.08, "O": -1.16}, "charges_of_unlike_sites_e": {"O1": -1.1, "O2": -1.26, "O3": -1.18, "O4": -1.11}, "mean_basin_volumes_Å3": {"Dy": 13.8, "Cu": 13.7, "W": 9.2, "O": 13.5}}, "structure": {"cell": {"a": 5, "b": 6.012, "c": 6.029, "alpha": 109.62, "beta": 91.91, "gamma": 113.22}, "sites": [["Dy", "1a", 0, 0, 0], ["Cu", "1f", 0.5, 0, 0.5], ["W", "2i", 0.2436, 0.4797, 0.6715], ["O", "2i", 0.0061, 0.2544, 0.7868], ["O", "2i", 0.0327, 0.6936, 0.6687], ["O", "2i", 0.4563, 0.2954, 0.5238], ["O", "2i", 0.4907, 0.2661, 0.0711]], "relaxed_in": "r²SCAN", "starting_structure": "a calculated one from the Materials Project"}, "ground_state": {"method": "r²SCAN", "program": "our DFT code", "energy_above_hull_meV_per_atom": 27, "magnetic_order_without_4f_moments": "none"}, "run_times": {"this_property": ["Our DFT code, r²SCAN single point with Bader charges (12 atoms, 252 k-points): 16 s on 16 vCPUs (AMD EPYC)."]}}